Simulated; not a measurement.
{"subject": "Diffusion of one P adatom on Mo(100)", "series": ["Adatoms on Mo(100), in which the adatom changes", "P adatoms on metals' bcc (100) faces, in which the substrate's metal changes"], "substrate": "The cell has Mo₉₆ and one adatom, in 12.52 × 12.52 Å at 90°, and is 23.3 Å high. It was cut from the bcc crystal (a = 3.130 Å in PBEsol), and its lowest 32 atoms are held. The clean slab was relaxed in each semilocal method, also from one random shake, which found nothing lower by over 0.02 eV. No other reconstruction was tried, whatever the real face does.", "method": {"PBEsol": "Plane-wave PAW in the DFT code, with a cutoff of 420 eV (the middle of a smooth one), 3 × 3 k-points centred on Γ, Gaussian smearing of 0.15 eV extrapolated to zero, and a dipole correction. Sites and saddles were run without spin, unless a test of each found a lower magnetic state. Each site and saddle is converged to 0.03 eV/Å on DFT's own forces, and each saddle's DFT curvature along its path is negative or nearly zero, unless a doubt says otherwise. Forces had an SCF tolerance of 1e-6 eV an atom, which is looser than the default. Each energy had the default, and the program's search for lower electronic states. In a magnetic slab that search keeps the order of the slab's moments.", "r²SCAN+rVV10": "Converged in the same way at its own lattice constant (+0.4%), with a cutoff of 450 eV. Its points began at PBEsol's, and it had no search of its own for other sites or paths.", "RPBE": "Converged in the same way at its own lattice constant (+1.4%), with a cutoff of 420 eV. Its points began at PBEsol's, and it had no search of its own for other sites or paths.", "search": "The learned potential PET-MAD-S v1.6.0 and then PET-OMAD-S v1.0.0, corrected to this case's 38 PBEsol points, proposed the structures. From 9 unlike places it found 3 sites and traced 13 paths between sites. Exchange with the surface's atoms isn't covered. Every energy here is DFT's, but which sites a saddle joins, and the stability of each point in other directions, rest on that corrected potential.", "left_out": "The energies have no zero-point or thermal part, and no spin–orbit coupling. The cell is neutral, and the surface has no defects but those named."}, "known_errors": ["Against 87 measured barriers on flat faces, mostly of metals, r²SCAN+rVV10's median error is 26% (0.08 eV), more often too high than too low, which misses our mark of 20%. Between cases that share an adatom or a substrate and differ by over 0.1 eV, it has the right order in 169 of 186 pairs, with a mean error of 47% of the mean difference. The measurements have errors too, and those of different laboratories sometimes differ severalfold. On the 67 that all three have, the median errors are 25% in r²SCAN+rVV10, 26% in PBEsol and 19% in RPBE.", "Against 26 measured adsorption energies of metal atoms, nearly all on metals, r²SCAN+rVV10's median error is 26% (0.53 eV; always guessing the measured median gives 15%), and it binds too strongly in 21. That misses our mark of 10%.", "A harder search from other starts, begun on another potential, was made for 24 random cases of this sort. It changed none of 31 barriers by over 0.03 eV, and 2 more had a value in only one of the searches. Rearranged structures are only met by chance, and it met one over 0.1 eV below the usual search's lowest in 1 of those cases. In one its lowest site was 1.6 eV (20%) higher.", "In 15 random cases on flat metals, two more layers with a finer k-mesh and more vacuum changed barriers by a mean of 0.01 eV (2% of their mean size) and at most 0.03 eV, and adsorption energies by a mean of 0.04 eV (1% or less of their mean size) and at most 0.14 eV. In 1 case the larger cell gave no barrier. In one more the two cells' lowest sites were unlike structures, 2.8 eV apart.", "In 11 random cases on flat metals, a wider cell changed barriers by a mean of 0.01 eV (3% of their mean size) and at most 0.07 eV, and adsorption energies by a mean of 0.04 eV (1% of their mean size) and at most 0.11 eV. In one more the two cells' lowest sites were unlike structures, 1.1 eV apart."], "meanings": "An adsorption energy is from the clean slab and the free atom, and is negative where the atom binds. A barrier for hopping is the highest saddle on the lowest route that was found from the adatom's lowest site to a copy of it, less that site's energy. A structure counts as rearranged, and not as a site, if an atom of the slab has left its place, or if the adatom lies over 2 Å below where it would touch the slab from above (by covalent radii).", "doubts": ["Some of these results are doubtful; see the notes after them."], "energies_eV": {"barrier for hopping, in the easiest direction": {"PBEsol": 1.698, "r²SCAN+rVV10": 1.807, "RPBE": 1.658}, "adsorption energy": {"PBEsol": -7.41, "r²SCAN+rVV10": -7.013, "RPBE": -6.36}}, "agreement_between_methods": ["The barrier for hopping spans 0.149 eV among these 3 methods, or 9% of their mean size.", "The adsorption energy spans 1.050 eV among these 3 methods, or 15% of their mean size.", "They agree on the sign of each energy that more than one of them gives."], "rates_per_second": {"about": "At 25, 100, 250 and 400 °C, for crossing one copy of that saddle from the site that its barrier counts from, by transition-state theory with no tunnelling or recrossing. Every method takes PBEsol's prefactors, which treat the adatom alone, on a held slab, as a quantum harmonic oscillator. The prefactors haven't been checked against measurements, and an error of 0.1 eV in a barrier changes a rate 49-fold at 25 °C and 5.6-fold at 400 °C.", "hopping, in the easiest direction": {"prefactor": "7.9e12, 7.8e12, 7.8e12, 7.7e12 (from vibrations of 8.8, 8.8 and 9.0 THz at the site, and 7.3 and 12.4 THz across the saddle)", "PBEsol": "1.6e-16, 9.1e-11, 3.4e-4, 1.5e0", "r²SCAN+rVV10": "2.3e-18, 3.1e-12, 3.0e-5, 2.3e-1", "RPBE": "7.5e-16, 3.2e-10, 8.3e-4, 3.0e0", "fastest_over_slowest": "3.3e2, 1.0e2, 27, 13"}}, "routes_in_PBEsol": {"barrier for hopping, in the easiest direction": "Routes of this height span the whole plane. On the corrected potential one of them has 4 moves, of 0.0, 3.1, 0.0 and 3.1 Å, and advances by (3.1, -3.1) Å. A move of under 0.3 Å is the surface's own rearrangement, such as a dimer's flip."}, "sites_and_saddles_in_PBEsol": {"lowest site": {"place": "0.2 Å from a fourfold hollow", "nearest_neighbours_A": "1 Mo at 2.45, 3 Mo at 2.46, 1 Mo at 2.56", "height_over_the_clean_slab's_outermost_atom_A": 1.1, "most_displaced_atom_of_the_slab": "Mo, by 0.33 Å", "adatom's_Bader_charge_e": -0.9, "adatom's_Hirshfeld_moment_muB": 0.0, "change_in_the_work_function_eV": -0.03, "atoms_around_the_adatom_A": "P 0.00 0.00 0.00; Mo -1.55 1.56 -1.07; Mo -1.53 -1.61 -1.06; Mo 1.61 1.53 -1.06; Mo 1.57 -1.57 -1.07; Mo 0.01 -0.01 -2.56; Mo -3.13 -0.01 -2.51; Mo 0.01 3.13 -2.51; Mo 0.02 -3.14 -2.51; Mo 3.14 -0.01 -2.51"}, "saddle of the hop": {"energy_over_the_lowest_site_eV": 1.698, "nearest_neighbours_A": "2 Mo at 2.32, 1 Mo at 2.57, 1 Mo at 2.70", "height_over_the_clean_slab's_outermost_atom_A": 0.82, "most_displaced_atom_of_the_slab": "Mo, by 0.83 Å", "adatom's_Bader_charge_e": -0.79, "adatom's_Hirshfeld_moment_muB": 0.0, "change_in_the_work_function_eV": 0.04, "adatom's_rough_share_of_the_motion_along_the_path": 0.79, "atoms_around_the_adatom_A": "P 0.00 0.00 0.00; Mo -2.22 0.16 -0.65; Mo 2.22 0.15 -0.65; Mo 0.00 -1.39 -2.16; Mo 0.00 1.71 -2.09; Mo -1.53 -2.84 -0.83; Mo 1.53 -2.86 -0.83; Mo -1.56 3.22 -0.84; Mo 1.56 3.23 -0.84; Mo -1.58 0.17 -3.78; Mo 1.58 0.17 -3.78; Mo -3.17 -1.45 -2.29; Mo 3.17 -1.45 -2.30"}}, "clean_surface": {"work_function_eV": {"PBEsol": 4.1, "r²SCAN+rVV10": 4.1, "RPBE": 3.81}, "top_layer's_d_band_centre_from_the_Fermi_level_eV": {"PBEsol": {"Mo": -0.02}}, "largest_Hirshfeld_moment_of_an_atom_muB": {"PBEsol": 0.0, "r²SCAN+rVV10": 0.69, "RPBE": 0.0}}, "free_atom": {"moment_muB": {"PBEsol": 3.0, "r²SCAN+rVV10": 3.0, "RPBE": 3.0}}, "notes_on_the_results": {"doubts": ["The clean slab is magnetic in r²SCAN+rVV10 (up to 0.69 μB on an atom), but not in PBEsol and RPBE. That magnetism may be an error of the functional, which its values then carry."]}, "run_times": ["r²SCAN+rVV10 relaxation of a bulk metal in the DFT code (1 atoms): 9 s on 8 vCPUs (AMD EPYC).", "r²SCAN+rVV10 relaxation of a clean slab (96 atoms): 3,451 s on 16 vCPUs (AMD EPYC).", "PBEsol relaxation of a bulk metal in the DFT code (1 atoms): 7 s on 8 vCPUs (AMD EPYC).", "PBEsol relaxation of a clean slab, 2 runs (96 atoms): 278 to 531 s each on 16 vCPUs (AMD EPYC).", "search for sites and paths on the learned potential PET-MAD-S v1.6.0 (97 atoms): 163 s on 8 vCPUs (AMD EPYC).", "PBEsol single points that steer the search in the DFT code, 5 runs (97 atoms): 10 to 22 s each on one H100.", "search for sites and paths on the learned potential PET-OMAD-S v1.0.0, corrected to the DFT points so far, 4 runs (97 atoms): 399 to 661 s each on 8 vCPUs (AMD EPYC, Intel Xeon).", "PBEsol points that settle a minimum, and its search for lower states, in the DFT code, 2 runs (97 atoms): 52 to 67 s each on one H100.", "PBEsol points that settle a saddle, and its search for lower states, in the DFT code, 3 runs (97 atoms): 61 to 80 s each on one H100.", "search for sites and paths on the learned potential PET-OMAD-S v1.0.0, corrected to the DFT points so far (97 atoms): 251 s on 16 vCPUs (Intel Xeon).", "PBEsol single point of a clean slab, with the search for lower states, in the DFT code (96 atoms): 424 s on 16 vCPUs (AMD EPYC).", "PBEsol states of a free atom in the DFT code (1 atoms): 12 s on 8 vCPUs (AMD EPYC).", "PBEsol single points for the adatom's vibrations in the DFT code, 2 runs (97 atoms): 23 to 24 s each on one H100.", "r²SCAN+rVV10 single point of a clean slab, with the search for lower states, in the DFT code (96 atoms): 1,305 s on 16 vCPUs (AMD EPYC).", "r²SCAN+rVV10 states of a free atom in the DFT code (1 atoms): 36 s on 8 vCPUs (AMD EPYC).", "r²SCAN+rVV10 points that settle a minimum, and its search for lower states, in the DFT code (97 atoms): 81 s on one H100.", "r²SCAN+rVV10 points that settle a saddle, and its search for lower states, in the DFT code, 2 runs (97 atoms): 263 to 410 s each on one H100.", "RPBE relaxation of a bulk metal in the DFT code (1 atoms): 7 s on 8 vCPUs (AMD EPYC).", "RPBE relaxation of a clean slab, 2 runs (96 atoms): 254 to 824 s each on 16 vCPUs (AMD EPYC).", "RPBE single point of a clean slab, with the search for lower states, in the DFT code (96 atoms): 613 s on 16 vCPUs (AMD EPYC).", "RPBE states of a free atom in the DFT code (1 atoms): 13 s on 8 vCPUs (AMD EPYC).", "RPBE points that settle a minimum, and its search for lower states, in the DFT code (97 atoms): 64 s on one H100.", "RPBE points that settle a saddle, and its search for lower states, in the DFT code, 2 runs (97 atoms): 70 to 97 s each on one H100."]}